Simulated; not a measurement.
{"formula": "Cu2CdSiTeSe3", "space_group": "Cm", "property": "relaxed structure and formation energy", "method": {"name": "r²SCAN", "program": "dft", "known_error": "On compounds other than oxides and halides in our tests, it missed measured formation enthalpies by 0.06 eV per atom and volumes by 1.6% on average. Its competing phases and elements may have used one too. Put on one zero, their energies agreed within 0.13 meV per atom in nine of ten, but about one magnetic run in fifty ended in another state."}, "notes": ["A learned potential took the relaxation's first steps, and DFT finished it. No distortion of lower symmetry was looked for, except any that an order of spins or orbitals brings, so the crystal may be unstable against one.", "The values with spin–orbit coupling rest on a further run, with no atom moved. All the others leave it out.", "The hull is built from a list of measured and predicted phases of these elements, in the same method. Most of those were relaxed by a learned potential and then loosely by DFT, which in a few left the potential's cell as it was.", "In our tests the cohesive energies of 22 transition metals missed by 0.4 eV per atom on average, and a compound carries its elements' errors in proportion.", "A label such as Se1 counts that element's sites, in the structure's order.", "The formation energy is relative to fcc Cu, hcp Cd, diamond Si, trigonal Te and trigonal Se.", "Our list of phases has no other structure of this formula, so none was compared.", "r²SCAN puts Cu's and Ag's filled d levels too high, so such a compound's gap is typically 0.6 to 1.1 eV too narrow, and can close."], "caution": "Some of these results are doubtful; see the notes after them.", "values": {"formation_energy_eV_per_atom": -0.401, "energy_above_hull_meV_per_atom": 21, "cohesive_energy_eV_per_atom": 3.32, "band_gap_eV": 0.69, "gap_is_direct": true, "least_direct_gap_eV": 0.69, "density_g_per_cm3": 5.53, "volume_Å3_per_atom": 23.73, "magnetic_order": "none", "formation_energy_with_spin_orbit_eV_per_atom": -0.397, "band_gap_with_spin_orbit_eV": 0.63, "least_direct_gap_with_spin_orbit_eV": 0.63, "dimensions_of_bonding": 3, "is_polar": true, "nearest_neighbours_Å": {"Si–Se": 2.31, "Cu–Se": 2.42, "Si–Te": 2.52, "Cd–Se": 2.66}, "neighbours": {"Cu": "3 Se (1 at 2.42 and 2 at 2.43 Å) and 1 Te at 2.56 Å [CuSe₃Te tetrahedron, angles 103 to 118°]", "Cd": "3 Se (1 at 2.66 and 2 at 2.69 Å) and 1 Te at 2.80 Å [CdSe₃Te tetrahedron, angles 105 to 117°]", "Si": "3 Se (1 at 2.31 and 2 at 2.32 Å) and 1 Te at 2.52 Å [SiSe₃Te tetrahedron, angles 102 to 114°]", "Te": "1 Si at 2.52 Å, 2 Cu at 2.56 Å and 1 Cd at 2.80 Å", "Se1": "1 Si at 2.31 Å, 2 Cu at 2.42 Å and 1 Cd at 2.66 Å", "Se2": "1 Si at 2.32 Å, 2 Cu at 2.43 Å and 1 Cd at 2.69 Å"}, "shortest_distances_of_other_pairs_Å": {"Cu–Cu": 3.91, "Cu–Si": 3.94, "Cu–Cd": 3.94, "Cd–Si": 3.99}, "lowest_mixture_of_other_formulas": [{"formula": "Cu3SiSe4", "space_group": "I-42m", "share_of_atoms": 0.571, "formation_energy_eV_per_atom": -0.36, "structure_is_from": "OQMD"}, {"formula": "CdTe", "space_group": "F-43m", "share_of_atoms": 0.25, "formation_energy_eV_per_atom": -0.568, "structure_is_from": "the Materials Project"}, {"formula": "SiSe2", "space_group": "P2_1/c", "share_of_atoms": 0.134, "formation_energy_eV_per_atom": -0.526, "structure_is_by_analogy": true}, {"formula": "Cu4Si", "space_group": "P2_13", "share_of_atoms": 0.045, "formation_energy_eV_per_atom": -0.081, "structure_is_from": "our own calculations"}], "energy_above_that_mixture_meV_per_atom": 21}, "structure": {"cell": {"a": 8.287, "b": 8.237, "c": 6.878, "beta": 126.03}, "sites": [["Cu", "4b", 0, 0.2373, 0], ["Cd", "2a", 0.4943, 0, 0.4776], ["Si", "2a", 0.9767, 0, 0.4798], ["Te", "2a", 0.3524, 0, 0.7599], ["Se", "2a", 0.8913, 0, 0.7448], ["Se", "4b", 0.3576, 0.2779, 0.2237]], "relaxed_in": "r²SCAN", "before_relaxation": {"source": "a calculated one from the Open Quantum Materials Database", "space_group": "Cm", "cell": {"a": 8.286, "b": 8.233, "c": 6.943, "beta": 125.78}, "sites": [["Cu", "4b", 0, 0.2374, 0], ["Cd", "2a", 0.4969, 0, 0.4782], ["Si", "2a", 0.9785, 0, 0.4796], ["Te", "2a", 0.3545, 0, 0.7595], ["Se", "2a", 0.8936, 0, 0.7459], ["Se", "4b", 0.3578, 0.2772, 0.2225]]}}, "notes_on_the_results": {"notes": ["With a gap as narrow as this crystal's, r²SCAN can put the wrong valley lowest, as it does in Ge.", "Through its 1 Te and 3 Se, Cu shares corners with 4 Cu (Cu–Se/Te–Cu 108 to 117°), 4 Cd and 4 Si. Through its 1 Te and 3 Se, Cd shares corners with 8 Cu and 4 Si. Through its 1 Te and 3 Se, Si shares corners with 8 Cu and 4 Cd.", "The SiSe₂ in the mixture lies 9 meV per atom below a measured form, which is in space group Ibam (COD 2107125).", "No moments survive from a start with parallel spins.", "The band gap is direct, at Γ."]}, "run_times": {"relaxation_and_ground_state": ["The learned potential PET-MAD, first guess at the structure, which DFT may not use (8 atoms): 11 s on 4 vCPUs (AMD EPYC).", "r²SCAN single point, 4 runs (8 atoms): from 13 s (60 k-points) to 31 s (256 k-points) on 4 vCPUs (AMD EPYC), summing to 92 s.", "r²SCAN relaxation (8 atoms, 5×5×5 k-mesh, 5 steps): 11 s on 16 vCPUs (AMD EPYC).", "r²SCAN single point with band energies (8 atoms, 128 k-points, bands at 172 k-points): 15 s on 16 vCPUs (AMD EPYC).", "r²SCAN single point with band energies (8 atoms, 128 k-points, bands at 5 k-points): 20 s on 4 vCPUs (AMD EPYC).", "r²SCAN+SOC single point with band energies (8 atoms, 60 k-points, bands at 10 k-points): 17 s on 16 vCPUs (AMD EPYC).", "Together these used 20 vCPU-minutes."]}}